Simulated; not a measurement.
{"formula": "Tl4VBr7", "space_group": "C2/m", "property": "magnetic ground state among collinear orders", "method": {"name": "r²SCAN+U+rVV10 (U = 1 eV on V)", "program": "dft", "known_error": "On oxides and halides with a U in our tests, it told rightly whether a magnet has a net moment or is an antiferromagnet in 158 of 184, missed measured ordered moments by 0.3 μB on average, and gave an order to 10 of 11 that really have none. Its competing phases and elements may have used any of our builds. Put on one zero, their energies agreed within 0.13 meV per atom in nine of ten, but about one magnetic run in fifty ended in another state."}, "notes": ["The moments are spins alone, and a site's is that within a sphere whose radius is about 0.4 of its atom's shortest bond.", "The values with spin–orbit coupling rest on a further run, with no atom moved and the spins started along c. All the others leave it out.", "In our tests on five chlorides and bromides, the gap in r²SCAN with a U was up to 1.5 eV too narrow."], "caution": "Some of these results are doubtful; see the notes after them.", "structure": {"cell": {"a": 20.586, "b": 5.215, "c": 7.407, "beta": 104.77}, "sites": [["Tl", "4i", 0.3178, 0, 0.7633], ["Tl", "4i", 0.4232, 0, 0.3575], ["V", "2a", 0, 0, 0], ["Br", "2b", 0, 0.5, 0], ["Br", "4i", 0.0669, 0, 0.3372], ["Br", "4i", 0.1099, 0, 0.9062], ["Br", "4i", 0.2749, 0, 0.3109]], "relaxed_in": "r²SCAN+U+rVV10 (U = 1 eV on V)", "starting_structure": "a calculated one from the Alexandria database"}, "values": {"magnetic_order": "antiferromagnetic", "kind_of_order_is_decided_in_this_method": true, "net_moment_μB_per_formula_unit": 0.0, "site_moments_μB": {"V": [1.87, -1.87]}, "with_spin_orbit": {"sizes_of_spin_moments_μB": {"V": 1.87}}, "without_it_on_the_same_k_points": {"sizes_of_spin_moments_μB": {"V": 1.87}}, "list_of_orders": [{"order": "the ground state's order (spins opposed in all of the V–V pairs at 5.22 Å, all at 7.41 Å and half at 10.61 Å)", "energy_meV_per_magnetic_atom": -9.6}, {"order": "spins opposed in all of the V–V pairs at 5.22 Å, none at 7.41 Å and half at 10.61 Å", "energy_meV_per_magnetic_atom": -9.1}, {"order": "spins opposed in none of the V–V pairs at 5.22 Å, all at 7.41 Å and none at 10.61 Å", "energy_meV_per_magnetic_atom": -0.2}, {"order": "spins opposed in none of the V–V pairs at 5.22 Å, all at 7.41 Å and all at 10.61 Å", "energy_meV_per_magnetic_atom": -0.2}, {"order": "parallel spins", "energy_meV_per_magnetic_atom": 0}]}, "ground_state": {"method": "r²SCAN+U+rVV10", "program": "dft", "energy_above_hull_meV_per_atom": 39}, "notes_on_the_results": {"notes": ["By their coarse meshes of k-points, the list's energies can be several meV off.", "Spins are opposed in all of the V–V pairs at 5.21 Å and in all at 7.41 Å. The spins form alternating (1 1 −1) layers, 4.3 Å apart. The pairs that Br bridges at over 140° are V–Br–V at 5.21 Å (180°), all opposed.", "This is the lowest state found from 11 collinear starts. The list's distances and energies, per V, are from rougher runs with fewer k-points, on the structure relaxed from parallel spins. With the two compared states relaxed and with the full k-points, this state lies 9.6 meV per V below parallel spins. The list leaves out further states, from +0.2 up.", "The electrons with a U may settle in several states, and this is the lowest that a search found in this cell. A run that starts from free atoms' orbitals, with high parallel spins, ends instead in another insulating state. That lies 9 meV per atom above the lowest state that a search of the orbitals finds, with both on a starting guess that a learned potential had relaxed and DFT hadn't."]}}